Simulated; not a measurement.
{"material": "amorphous Hf₀.₇Al₀.₃O₁.₃₅N₀.₃₄ on InP", "family": "amorphous insulators on silicon, germanium and other cubic channels", "design": {"channel": "InP", "host": "Hf", "guest": "Al", "share": 0.3, "nitrogen": 0.2}, "what": "one cell of amorphous Hf₀.₇Al₀.₃O₁.₃₅N₀.₃₄", "formula": "Al12Hf28N14O53", "method": "Quenched from the melt with the learned potential PET-MAD, which also gave the vibrations, and relaxed with its cell in r²SCAN (our DFT code). The gap with vibrations is from one snapshot, so its difference from the gap at rest is noisy. A gap is at Γ. It passes over one filled level for every 20 anions, and up to as many empty ones that are spread over fewer than ten atoms. The optical permittivity is from r²SCAN in VASP.", "check_against_measurements": {"summary": "This method failed its check, against internal photoemission from one group on 12 channels and photoemission from seven groups on silicon. Between channels, a change in the insulator's conduction edge over the channel's valence edge was 0.68 eV off (root mean square), where 0.5 was allowed and predicting no change gives 0.70. A change of insulator was 0.69 eV off for electrons, against 0.64, and 0.87 for holes, against 0.92. Without silica, both were about twice as far off as predicting no change. Against internal photoemission, the conduction edges of insulators other than silica lay 0.5 eV too low on silicon, on average, and 0.5 eV too high on germanium. Barriers for holes were 0.7 eV too high on average, and Al₂O₃'s and HfO₂'s on silicon 0.9 to 2.3 eV too high. Nine of the alloy channels weren't compared, SiGe among them. The channel's gap, which the barrier for electrons subtracts, is unchecked, as are the density, the permittivity and the bonds.", "properties": {}}, "caveats": ["By our own rule, a cell is partly crystallised if its cations' strongest Bragg peak is over half a perfect crystal's. Glassy ones have 0.15 to 0.4 of it, and some lie between.", "The hybrid's gaps of these glasses can miss those of real films by about 2 eV either way. Silica's is 9.9 eV against a measured 8.9 (Afanas'ev and Stesmans, 2000)."], "quench_ps": 13.8, "partly_crystallised": false, "density_g_cm3": 7.861, "optical_permittivity_zz": 4.333, "gap_ev": {"r2scan": 3.605, "hse06": 4.469, "dielectric_dependent_pbe0": 5.056, "dielectric_dependent_pbe0_with_vibrations": 4.398}, "cations": {"Al": {"anions_around": 4.583, "median_bond_angstrom": 1.837}, "Hf": {"anions_around": 6.214, "median_bond_angstrom": 2.14}}, "largest_force_left_ev_angstrom": 0.033, "structure_from_learned_potential": {"lattice_angstrom": [[11.034, 0.0, 0.0], [0.0, 11.034, 0.0], [0.0, 0.0, 11.034]], "sites_fractional": [["Hf", 0.9184, 0.3655, 0.9949], ["Hf", 0.9092, 0.4172, 0.6295], ["Al", 0.5626, 0.0411, 0.1608], ["Hf", 0.0852, 0.9432, 0.8414], ["O", 0.5679, 0.0294, 0.5273], ["Hf", 0.2235, 0.531, 0.5973], ["Hf", 0.303, 0.8016, 0.1824], ["Hf", 0.164, 0.2958, 0.3084], ["N", 0.8081, 0.7561, 0.5397], ["O", 0.5899, 0.2629, 0.5194], ["O", 0.4485, 0.0941, 0.0597], ["Hf", 0.2798, 0.8042, 0.607], ["O", 0.1287, 0.9448, 0.6323], ["Hf", 0.4814, 0.5362, 0.0495], ["N", 0.2257, 0.4538, 0.4123], ["O", 0.7593, 0.0957, 0.4021], ["O", 0.5477, 0.5078, 0.4009], ["O", 0.2644, 0.2908, 0.9352], ["O", 0.7613, 0.8377, 0.3186], ["Hf", 0.5817, 0.7758, 0.2592], ["O", 0.93, 0.3419, 0.8042], ["Al", 0.65, 0.6759, 0.8873], ["N", 0.6204, 0.5575, 0.7107], ["N", 0.7876, 0.7501, 0.9696], ["O", 0.0017, 0.1057, 0.8081], ["Hf", 0.2329, 0.0959, 0.5845], ["Hf", 0.9356, 0.6939, 0.8709], ["Hf", 0.8278, 0.165, 0.8112], ["O", 0.3332, 0.9567, 0.5059], ["Al", 0.6957, 0.2727, 0.1232], ["Al", 0.8494, 0.7192, 0.3795], ["O", 0.1071, 0.7601, 0.9016], ["O", 0.7343, 0.0396, 0.6853], ["N", 0.7667, 0.2658, 0.9605], ["O", 0.6763, 0.7833, 0.7594], ["O", 0.672, 0.6157, 0.2253], ["Al", 0.1313, 0.1976, 0.8824], ["O", 0.0085, 0.7677, 0.3853], ["O", 0.9219, 0.7652, 0.148], ["Hf", 0.7262, 0.931, 0.4859], ["Al", 0.7393, 0.6664, 0.6607], ["O", 0.5261, 0.9918, 0.8012], ["O", 0.2774, 0.8987, 0.7863], ["O", 0.1276, 0.708, 0.5908], ["Al", 0.678, 0.9368, 0.7995], ["Al", 0.466, 0.9667, 0.4143], ["O", 0.3387, 0.6847, 0.4746], ["Hf", 0.8158, 0.9266, 0.0778], ["O", 0.1441, 0.1762, 0.456], ["N", 0.8839, 0.5731, 0.3089], ["Hf", 0.9849, 0.8256, 0.5791], ["O", 0.7658, 0.0071, 0.9128], ["O", 0.6759, 0.2984, 0.2896], ["O", 0.9447, 0.8465, 0.7576], ["O", 0.2439, 0.188, 0.1878], ["Hf", 0.7294, 0.4691, 0.3283], ["Hf", 0.3778, 0.9955, 0.9172], ["O", 0.8725, 0.596, 0.7303], ["O", 0.4402, 0.4535, 0.8717], ["O", 0.8079, 0.4112, 0.1455], ["N", 0.1972, 0.6543, 0.2459], ["O", 0.9228, 0.9733, 0.4978], ["O", 0.0894, 0.4405, 0.2016], ["Hf", 0.0684, 0.5648, 0.351], ["O", 0.0294, 0.5064, 0.533], ["Hf", 0.5758, 0.4385, 0.5669], ["Al", 0.2086, 0.5276, 0.1353], ["N", 0.35, 0.8511, 0.0139], ["O", 0.9354, 0.9872, 0.2253], ["O", 0.487, 0.6753, 0.9033], ["O", 0.5193, 0.0917, 0.3107], ["O", 0.4909, 0.2334, 0.8235], ["Hf", 0.8156, 0.6091, 0.1065], ["O", 0.0402, 0.2334, 0.0119], ["Al", 0.4579, 0.5698, 0.7554], ["Al", 0.0188, 0.8479, 0.2434], ["O", 0.9528, 0.5481, 0.9878], ["Hf", 0.0745, 0.0851, 0.1346], ["N", 0.4029, 0.4506, 0.6291], ["Hf", 0.3361, 0.3229, 0.7558], ["O", 0.1982, 0.0596, 0.9517], ["N", 0.0086, 0.2095, 0.2632], ["N", 0.6654, 0.5358, 0.9788], ["O", 0.6233, 0.8935, 0.1266], ["Hf", 0.2903, 0.7237, 0.8924], ["O", 0.3371, 0.4286, 0.1724], ["O", 0.5676, 0.8348, 0.4326], ["Hf", 0.3739, 0.2657, 0.0749], ["O", 0.2766, 0.5819, 0.0038], ["O", 0.3879, 0.1838, 0.618], ["O", 0.1568, 0.9205, 0.2059], ["N", 0.4438, 0.6598, 0.1957], ["Hf", 0.5648, 0.1479, 0.671], ["O", 0.7646, 0.4625, 0.5143], ["N", 0.545, 0.3412, 0.0658], ["Al", 0.6267, 0.1822, 0.3876], ["O", 0.4235, 0.8956, 0.272], ["O", 0.698, 0.2793, 0.7272], ["Hf", 0.3683, 0.5638, 0.347], ["O", 0.7041, 0.1091, 0.1378], ["O", 0.9868, 0.968, 0.0038], ["N", 0.3262, 0.6648, 0.7192], ["Hf", 0.6212, 0.3685, 0.8854], ["O", 0.1793, 0.4247, 0.7282], ["O", 0.2036, 0.1841, 0.7404], ["Hf", 0.9381, 0.1389, 0.4162], ["O", 0.9181, 0.2589, 0.547]]}, "structure_after_r2scan": {"lattice_angstrom": [[11.02, -0.071, -0.041], [-0.071, 11.128, -0.213], [-0.041, -0.213, 10.97]], "sites_fractional": [["Hf", 0.9388, 0.3688, 0.0188], ["Hf", 0.9074, 0.4123, 0.6437], ["Al", 0.5581, 0.0424, 0.1635], ["Hf", 0.0854, 0.936, 0.8376], ["O", 0.568, 0.0275, 0.533], ["Hf", 0.2256, 0.5143, 0.606], ["Hf", 0.3022, 0.796, 0.1804], ["Hf", 0.1491, 0.3055, 0.2992], ["N", 0.806, 0.7564, 0.5258], ["O", 0.5931, 0.2629, 0.5257], ["O", 0.4447, 0.0953, 0.0636], ["Hf", 0.2786, 0.7983, 0.599], ["O", 0.1328, 0.9375, 0.6281], ["Hf", 0.4709, 0.5366, 0.0453], ["N", 0.2178, 0.4617, 0.4062], ["O", 0.7591, 0.099, 0.4084], ["O", 0.5491, 0.5049, 0.397], ["O", 0.267, 0.2806, 0.9364], ["O", 0.7584, 0.8617, 0.3163], ["Hf", 0.5826, 0.7842, 0.2592], ["O", 0.9425, 0.3371, 0.8175], ["Al", 0.6434, 0.6733, 0.8724], ["N", 0.6148, 0.567, 0.7075], ["N", 0.7829, 0.7505, 0.9653], ["O", 0.0022, 0.0934, 0.8043], ["Hf", 0.2311, 0.0916, 0.5761], ["Hf", 0.9303, 0.6955, 0.8681], ["Hf", 0.835, 0.1679, 0.8242], ["O", 0.3324, 0.9514, 0.504], ["Al", 0.6974, 0.2749, 0.13], ["Al", 0.8436, 0.7259, 0.3481], ["O", 0.1053, 0.7557, 0.899], ["O", 0.7353, 0.0437, 0.6935], ["N", 0.7744, 0.273, 0.9744], ["O", 0.6779, 0.7879, 0.7536], ["O", 0.7046, 0.6407, 0.2589], ["Al", 0.1308, 0.1892, 0.8786], ["O", 0.0057, 0.7876, 0.3777], ["O", 0.9024, 0.7616, 0.1663], ["Hf", 0.7265, 0.9351, 0.4876], ["Al", 0.7383, 0.6693, 0.649], ["O", 0.5262, 0.9918, 0.8062], ["O", 0.2783, 0.8885, 0.7851], ["O", 0.1254, 0.7041, 0.5545], ["Al", 0.6776, 0.9396, 0.8015], ["Al", 0.466, 0.9676, 0.4169], ["O", 0.3504, 0.6888, 0.4661], ["Hf", 0.808, 0.9321, 0.0811], ["O", 0.1427, 0.1732, 0.4478], ["N", 0.9092, 0.5674, 0.3344], ["Hf", 0.9798, 0.8303, 0.5681], ["O", 0.7663, 0.0099, 0.9194], ["O", 0.6862, 0.3034, 0.2965], ["O", 0.946, 0.838, 0.7511], ["O", 0.238, 0.1912, 0.1892], ["Hf", 0.749, 0.4757, 0.3367], ["Hf", 0.3775, 0.9902, 0.9178], ["O", 0.8626, 0.5949, 0.7292], ["O", 0.4394, 0.4503, 0.8674], ["O", 0.8066, 0.4255, 0.1522], ["N", 0.1956, 0.6504, 0.2455], ["O", 0.9211, 0.9814, 0.5066], ["O", 0.0884, 0.4169, 0.1476], ["Hf", 0.0794, 0.6004, 0.3882], ["O", 0.0366, 0.4944, 0.5619], ["Hf", 0.5753, 0.4404, 0.5617], ["Al", 0.2007, 0.5263, 0.1304], ["N", 0.3515, 0.849, 0.0141], ["O", 0.9384, 0.9921, 0.2247], ["O", 0.4797, 0.6736, 0.8943], ["O", 0.5199, 0.0941, 0.3167], ["O", 0.498, 0.2337, 0.8266], ["Hf", 0.8008, 0.609, 0.0935], ["O", 0.0346, 0.2146, 0.0061], ["Al", 0.4519, 0.5653, 0.7522], ["Al", 0.0176, 0.853, 0.2346], ["O", 0.9414, 0.5507, 0.9842], ["Hf", 0.0756, 0.0824, 0.1293], ["N", 0.402, 0.4384, 0.6262], ["Hf", 0.3398, 0.3131, 0.7561], ["O", 0.1974, 0.054, 0.9503], ["N", 0.997, 0.2155, 0.2572], ["N", 0.654, 0.5447, 0.9816], ["O", 0.6179, 0.8967, 0.1222], ["Hf", 0.2879, 0.7218, 0.8887], ["O", 0.3354, 0.4348, 0.1683], ["O", 0.5653, 0.8368, 0.4327], ["Hf", 0.3717, 0.2644, 0.0793], ["O", 0.2751, 0.5887, 0.0064], ["O", 0.3896, 0.1751, 0.6194], ["O", 0.1582, 0.9161, 0.1967], ["N", 0.4529, 0.6588, 0.1959], ["Hf", 0.5718, 0.1495, 0.6733], ["O", 0.7653, 0.4625, 0.5239], ["N", 0.5441, 0.3438, 0.0715], ["Al", 0.6331, 0.188, 0.3881], ["O", 0.4225, 0.8976, 0.27], ["O", 0.7092, 0.2797, 0.7379], ["Hf", 0.3724, 0.5605, 0.3421], ["O", 0.7002, 0.1117, 0.1429], ["O", 0.9849, 0.9548, 0.0036], ["N", 0.316, 0.6568, 0.7111], ["Hf", 0.6254, 0.3641, 0.8972], ["O", 0.1886, 0.4143, 0.7397], ["O", 0.2025, 0.1759, 0.7364], ["Hf", 0.939, 0.1393, 0.4145], ["O", 0.9175, 0.2605, 0.5465]]}, "run_times": ["r²SCAN and HSE06 on the channel's crystal in our DFT code (8 atoms): 28 s on 16 vCPUs (AMD EPYC).", "melt, quench and vibrations of the glass with PET-MAD, 6 runs (107 atoms): 1,385 to 3,462 s each on 4 vCPUs (AMD EPYC, Intel Xeon).", "r²SCAN relaxation of the glass in our DFT code, 6 runs (107 atoms): 176 to 462 s each on 16 vCPUs (AMD EPYC, Intel Xeon).", "levels of the glass in our DFT code, once with HSE06 and twice with dielectric-dependent PBE0, 6 runs (107 atoms): 370 to 725 s each on 16 vCPUs (AMD EPYC, Intel Xeon).", "melt and quench of the insulator on the channel with PET-MAD, 10 runs (249 atoms): 1,075 to 2,695 s each on 16 vCPUs (AMD EPYC, Intel Xeon).", "r²SCAN relaxation of the stack in our DFT code, 10 runs (249 atoms): 349 to 928 s each on 16 vCPUs (AMD EPYC, Intel Xeon)."]}